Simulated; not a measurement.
{"formula": "YMnO3", "space_group": "P6_3cm", "property": "electronic permittivity and Born charges", "method": {"name": "HSE06 perturbation theory, with the ions held, on the structure from r²SCAN+U (U = 1.7 eV on Mn), in its magnetic order and averaged over that order's domains", "program": "dft", "known_error": "In our tests of HSE06 on 15 magnetic insulators, beside four in which it gave no value or didn't finish, the electronic permittivity was typically 6% from the measured one, and no crystal's mean error was much over 10%, except in two compounds of Eu, whose values were 20 and 51% too high."}, "notes": ["The indices and the reflectance, at normal incidence, hold well below the gap and above the vibrations, and the polarisability is by Clausius and Mossotti's relation. A single permittivity is a mean over directions, and the single index and the reflectance follow from the mean electronic permittivity. The principal indices are listed lowest first, and the birefringence is their spread.", "Tensors have x along a and y in the plane of a and b, and a Born tensor is that of the atom at its site's listed position, with a row for each direction of the field. An element's sites are numbered in the structure's order.", "The structure's stability wasn't tested in HSE06.", "The remaining notes are on the crystal's structure and ground state.", "In our tests on oxides, the gap in r²SCAN with a U missed measured ones by 0.5 eV on average, and was about as often too wide as too narrow.", "r²SCAN+U can choose the wrong magnetic order, or give one to a crystal that really has none."], "caution": "Some of these results are doubtful; see the notes after them.", "structure": {"cell": {"a": 6.138, "c": 11.446}, "sites": [["Y", "2a", 0, 0, 0], ["Y", "4b", "1/3", "2/3", 0.044], ["Mn", "6c", 0.3338, 0, 0.2753], ["O", "2a", 0, 0, 0.2986], ["O", "4b", "1/3", "2/3", 0.2561], ["O", "6c", 0.3066, 0, 0.1122], ["O", "6c", 0.3596, 0, 0.4383]], "relaxed_in": "r²SCAN+U (U = 1.7 eV on Mn)", "starting_structure": "a measured one from the Crystallography Open Database"}, "values": {"electronic_permittivity": 4.49, "refractive_index": 2.12, "principal_refractive_indices": [2.09, 2.09, 2.177], "birefringence": 0.088, "reflectance_below_the_gap": 0.129, "electronic_polarisability_Å3_per_formula_unit": 7.99, "electronic_permittivity_tensor": [[4.37, 0, 0], [0, 4.37, 0], [0, 0, 4.74]], "born_charges_e": [{"site": "Y1", "mean": 3.81, "tensor": [[3.65, 0, 0], [0, 3.65, 0], [0, 0, 4.12]]}, {"site": "Y2", "mean": 3.82, "tensor": [[3.72, 0.11, 0], [-0.11, 3.72, 0], [0, 0, 4.03]]}, {"site": "Mn", "mean": 3.55, "tensor": [[3.19, 0, -0.31], [0, 3.28, 0], [-0.06, 0, 4.16]]}, {"site": "O1", "mean": -2.51, "tensor": [[-2.98, 0, 0], [0, -2.98, 0], [0, 0, -1.57]]}, {"site": "O2", "mean": -2.51, "tensor": [[-3.03, -0.02, 0], [0.02, -3.03, 0], [0, 0, -1.46]]}, {"site": "O3", "mean": -2.43, "tensor": [[-1.96, 0, -0.22], [0, -2.03, 0], [-0.18, 0, -3.3]]}, {"site": "O4", "mean": -2.42, "tensor": [[-1.94, 0, -0.18], [0, -1.9, 0], [-0.18, 0, -3.42]]}]}, "measured": ["Measured: refractive index 4 (hexagonal, far infrared, 15 to 50 cm-1, far-infrared transmission)."], "ground_state": {"method": "r²SCAN+U", "program": "dft", "energy_above_hull_meV_per_atom": 0, "magnetic_order": "ferrimagnetic", "kind_of_order_is_decided_in_this_method": false}, "notes_on_the_results": {"notes": ["Where the gap without exact exchange is narrow or closed, as it is here, HSE06's electronic permittivity can be far off.", "The remaining notes are on the crystal's structure and ground state.", "The magnetic order is undecided, since the lowest states are too close to rank with confidence.", "The gap depends on the order: in r²SCAN+U and on the same k-points, another state, with opposed spins and no net moment, has a gap that is 0.06 eV wider."]}, "run_times": {"this_property": ["HSE06 single point (30 atoms, 24 k-points, spin-polarised): 7.9 min on 16 vCPUs (AMD EPYC).", "HSE06 DFPT permittivity and Born charges with their ground state (30 atoms, 24 k-points, further k-points of its own for the field's response, spin-polarised): 13 min on 32 vCPUs (AMD EPYC).", "Together these used 8.8 vCPU-hours."]}}